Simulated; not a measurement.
{"formula": "SnVTe4", "space_group": "C2/m", "property": "relaxed structure and formation energy", "method": {"name": "r²SCAN+rVV10", "program": "dft", "known_error": "On layered crystals in our tests, it missed measured formation enthalpies by 0.08 eV per atom and volumes by 1.9% on average. Its competing phases and elements may have used any of our builds. Put on one zero, their energies agreed within 0.13 meV per atom in nine of ten, but about one magnetic run in fifty ended in another state."}, "notes": ["A learned potential took the relaxation's first steps, and DFT finished it. No distortion of lower symmetry was looked for, except any that an order of spins or orbitals brings, so the crystal may be unstable against one.", "The values with spin–orbit coupling rest on a further run, with no atom moved and the spins started along c. All the others leave it out.", "The hull is built from a list of measured and predicted phases of these elements, in the same method. Most of those were relaxed by a learned potential and then loosely by DFT, which in a few left the potential's cell as it was.", "In our tests the cohesive energies of 22 transition metals missed by 0.4 eV per atom on average, and a compound carries its elements' errors in proportion.", "The states at the Fermi level are averaged over about 0.1 eV.", "A label such as Te1 counts that element's sites, in the structure's order.", "The formation energy is relative to grey Sn, bcc V and trigonal Te.", "Our list of phases has no other structure of this formula, so none was compared.", "r²SCAN+rVV10 can give a metal moments that are too large, or that the real one lacks, and can choose the wrong order."], "values": {"formation_energy_eV_per_atom": -0.279, "energy_above_hull_meV_per_atom": 92, "cohesive_energy_eV_per_atom": 3.35, "band_gap_eV": 0.0, "states_at_fermi_level_per_eV_per_atom": 0.46, "unenhanced_sommerfeld_coefficient_mJ_per_K2_per_mol_of_atoms": 1.09, "density_g_per_cm3": 6.42, "volume_Å3_per_atom": 29.32, "magnetic_order": "antiferromagnetic", "kind_of_order_is_decided_in_this_method": true, "net_moment_μB_per_formula_unit": 0.0, "formation_energy_with_spin_orbit_eV_per_atom": -0.284, "band_gap_with_spin_orbit_eV": 0.0, "states_at_fermi_level_with_spin_orbit_per_eV_per_atom": 0.48, "dimensions_of_bonding": 2, "is_polar": false, "nearest_neighbours_Å": {"V–Te": 2.73, "Sn–Te": 2.94}, "neighbours": {"Sn": "6 Te (2 at 2.94 and 4 at 2.95 Å) [SnTe₆ octahedron, angles 80 to 100°]", "V": "6 Te (2 at 2.73 and 4 at 2.74 Å) [VTe₆ octahedron]", "Te1": "2 V at 2.74 Å and 1 Sn at 2.94 Å", "Te2": "1 V at 2.73 Å and 2 Sn at 2.95 Å"}, "shortest_distances_of_other_pairs_Å": {"Sn–Sn": 3.78, "V–V": 3.78}, "lowest_mixture_of_other_formulas": [{"formula": "VTe2", "space_group": "Pa-3", "share_of_atoms": 0.5, "formation_energy_eV_per_atom": -0.547, "structure_is_by_analogy": true}, {"formula": "Sn3Te4", "space_group": "R-3m", "share_of_atoms": 0.389, "formation_energy_eV_per_atom": -0.252, "structure_is_from": "Alexandria"}, {"formula": "Te", "share_of_atoms": 0.111}], "energy_above_that_mixture_meV_per_atom": 92}, "structure": {"cell": {"a": 13.092, "b": 3.78, "c": 7.239, "beta": 100.79}, "sites": [["Sn", "2a", 0, 0, 0], ["V", "2d", 0, 0.5, 0.5], ["Te", "4i", 0.1252, 0, 0.3814], ["Te", "4i", 0.3671, 0, 0.1603]], "relaxed_in": "r²SCAN+rVV10", "before_relaxation": {"source": "a calculated one from the Alexandria database", "space_group": "C2/m", "cell": {"a": 13.236, "b": 3.793, "c": 7.379, "beta": 99.89}, "sites": [["Sn", "2a", 0, 0, 0], ["V", "2d", 0, 0.5, 0.5], ["Te", "4i", 0.1229, 0, 0.3822], ["Te", "4i", 0.3695, 0, 0.1778]]}}, "notes_on_the_results": {"notes": ["Through its 6 Te, Sn shares edges with 2 Sn and 4 V. Through its 6 Te, V shares edges with 4 Sn and 2 V.", "The strongest bonds, judged by their lengths, form layers, and the shortest contact between those is Te–Te at 3.81 Å."]}, "run_times": {"relaxation_and_ground_state": ["The learned potential PET-OMat, first guess at the structure, which DFT may not use (6 atoms): 8 s on 4 vCPUs (Intel Xeon).", "r²SCAN+rVV10 single point, 2 runs (6 atoms): 9 s (200 k-points, light settings) and 14 s (60 k-points, spin-polarised) on 4 vCPUs (AMD EPYC).", "r²SCAN+rVV10 single point, 7 runs (spin-polarised, light settings): from 6 s (6 atoms, 200 k-points) to 48 s (12 atoms, 96 k-points) on 16 vCPUs (AMD EPYC), summing to 1.7 min.", "r²SCAN+rVV10 relaxation, 4 runs (spin-polarised): from 22 s (6 atoms, 200 k-points, 8 steps) to 93 s (6 atoms, 540 k-points, 5 steps) on 16 vCPUs (AMD EPYC), summing to 3.1 min.", "r²SCAN+rVV10 single point with band energies (12 atoms, 300 k-points, bands at 180 k-points, spin-polarised): 59 s on 16 vCPUs (AMD EPYC).", "r²SCAN+rVV10 single point with density of states (12 atoms, 80 k-points, 640-point k-mesh for the density of states, spin-polarised): 35 s on 16 vCPUs (AMD EPYC).", "r²SCAN+rVV10+SOC single point with density of states (12 atoms, 80 k-points, 640-point k-mesh for the density of states): 2.1 min on 16 vCPUs (AMD EPYC).", "Together these used 2.3 vCPU-hours."]}}